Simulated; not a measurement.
{"formula": "FeCoNiGa", "space_group": "F-43m", "property": "magnetocrystalline anisotropy and orbital moments", "method": {"name": "r²SCAN with spin–orbit coupling, by second variation with a local stand-in for r²SCAN's exchange–correlation kernel in the spins' response", "program": "dft", "known_error": "We haven't tested its orbital moments against measurements."}, "notes": ["Orbital moments are means over a site's atoms, within atomic spheres, in second variation, and positive where parallel to the atom's spin.", "The finest k-mesh has 729 points, with 39 empty bands and a smearing of 0.1 eV.", "The remaining notes are on the crystal's structure and ground state.", "r²SCAN puts the magnetic metals Cr, Fe and Co too low in energy beside many of their compounds, so one that has been made can seem unstable, most of all where that element is among its competing phases.", "r²SCAN can give a metal moments that are too large, or that the real one lacks, and can choose the wrong order."], "caution": "The crystal's structure or ground state is in some doubt; see the notes after the results.", "structure": {"cell": {"a": 5.727}, "sites": [["Fe", "4a", 0, 0, 0], ["Co", "4c", 0.25, 0.25, 0.25], ["Ni", "4d", 0.75, 0.75, 0.75], ["Ga", "4b", 0.5, 0.5, 0.5]], "relaxed_in": "r²SCAN", "starting_structure": "a calculated one from the Alexandria database"}, "values": {"anisotropy_constant_MJ_per_m3": null, "spin_magnetisation_T": 1.34, "orbital_moments_μB": {"spins along a": {"Fe": 0.041, "Co": 0.049, "Ni": 0.035}}}, "ground_state": {"method": "r²SCAN", "program": "dft", "energy_above_hull_meV_per_atom": 54, "magnetic_order": "ferromagnetic"}, "notes_on_the_results": {"notes": ["Spin–orbit coupling is added to the collinear state by second variation. In r²SCAN the spin moments within atomic spheres are Fe 3.13, Co 1.75, Ni 0.69 μB.", "The crystal and its order are cubic, so to second order in the coupling no direction is favoured. The fourth-order constant that is left isn't calculated. In a metal it is usually some hundredths of a MJ/m³, but can be much more where an atom has a large orbital moment.", "The remaining notes are on the crystal's structure and ground state.", "The crystal's relaxation moved far from the starting structure.", "The crystal's relaxation began in space group I-4m2 with 4 atoms in the primitive cell, and ended within 0.03 Å of the higher symmetry of space group F-43m."]}, "run_times": {"this_property": ["r²SCAN single point with force-theorem magnetic anisotropy (4 atoms, 9×9×9 k-mesh, spin-polarised): 27 s on 4 vCPUs (AMD EPYC)."]}}